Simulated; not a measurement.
{"formula": "NbW2Ir3", "space_group": "P4/mmm", "property": "orbital make-up of the electronic states", "method": {"name": "r²SCAN, with Löwdin's projections of the states", "program": "our DFT code", "known_error": "In our tests on 61 crystals, our DFT code and VASP agreed within 0.05 eV on a centre and 1 point on a share nine times in ten, but another choice of orbitals often changes a share by 10 to 60% of itself, and typically moves a centre by 0.1 eV, or by 0.3 for an early metal's d and 0.7 for a metal's p."}, "notes": ["Our DFT code projects the states on free atoms' orbitals, made orthogonal by Löwdin's method, and our own script averages over energy, so counts and shares are approximate.", "A shell's centre is the mean energy of the middle 80% of its filled states, over all its element's atoms, and its marks are the means around their 10% and 90% points. Its count includes its share of the bonds, so a formally empty shell has one too.", "Energies are from the Fermi level, and states are counted down to −12 eV, or −17 for Nb 4d and W 5d. A shell may have gaps between its marks, so its centre is a mean and needn't be a level. Weight in a distant band can pull a mark far out, and the centre too.", "Densities of states are of both spins, and are converged to about 5%, except beside narrow peaks and in dips. Those at the Fermi level are averaged over about 0.1 eV, so beside a steep edge they take in its tail.", "The rest of the states lies in shells that aren't named, such as most elements' outer s, or in no orbital, as between the atoms. Most metals' empty p shells aren't projected on, so their neighbours' counts and shares take in part of that weight.", "These states are calculated without spin–orbit coupling, which would split Ir 5d and W 5d."], "values": {"filled_shells": {"Nb 4d": {"electrons_per_atom": 4.2, "centre_eV": -2.54, "lower_mark_eV": -5.5, "upper_mark_eV": -0.5}, "W 5d": {"electrons_per_atom": 4.9, "centre_eV": -3.25, "lower_mark_eV": -6.2, "upper_mark_eV": -0.7}, "Ir 5d": {"electrons_per_atom": 7.8, "centre_eV": -3.49, "lower_mark_eV": -5.9, "upper_mark_eV": -1.1}}, "states_at_the_fermi_level_per_eV_per_atom": 0.53, "mean_states_per_eV_per_atom_in_ranges_from_the_fermi_level": {"−1.5 to 0 eV": 0.94, "−0.3 to 0 eV": 0.71, "0 to 0.3 eV": 0.47, "0 to 1.5 eV": 0.56}, "shares_at_the_fermi_level_percent": {"W 5d": 37, "Ir 5d": 31, "Nb 4d": 21, "the rest": 11}, "states_at_the_fermi_level_per_eV_per_atom_of_its_element": {"Nb 4d": 0.67, "W 5d": 0.58, "Ir 5d": 0.32}}, "structure": {"cell": {"a": 2.789, "c": 11.722}, "sites": [["Nb", "1a", 0, 0, 0], ["W", "2g", 0, 0, 0.3339], ["Ir", "1d", 0.5, 0.5, 0.5], ["Ir", "2h", 0.5, 0.5, 0.1744]], "relaxed_in": "r²SCAN", "starting_structure": "a calculated one from the Alexandria database"}, "ground_state": {"method": "r²SCAN", "program": "our DFT code", "energy_above_hull_meV_per_atom": 62, "magnetic_order": "none"}, "notes_on_the_results": {"notes": ["Within 1.5 eV of the Fermi level the density of states, per eV and atom and averaged over about 0.1 eV, is highest (1.15) at the lower end of that range. Within 1.5 eV of the Fermi level it is lowest (0.34) at +0.65 eV."]}, "run_times": {"this_property": ["Our DFT code, r²SCAN single point with density of states (6 atoms, 507 k-points, 3,174-point k-mesh for the density of states): 37 s on 4 vCPUs (AMD EPYC)."]}}